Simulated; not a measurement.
{"formula": "LaAgMgTe3", "space_group": "P2_1/m", "property": "refractive index and optical absorption", "method": {"name": "r²SCAN+rVV10 by independent particles, moved to HSE06's gap, without excitons, local fields, phonons or spin–orbit coupling", "program": "dft", "known_error": "In our tests on 54 crystals with direct gaps over 1.2 eV, it missed the refractive index measured below the gap by 3% on average, while Abbe numbers were about a quarter too high, and absorption near the edge was often only half the measured."}, "notes": ["If p, d or f levels of Te form a band edge, spin–orbit coupling mixes them, which can brighten a weak or forbidden transition, though not one that parity forbids, and can shrink the spread between polarisations. r²SCAN+rVV10 misplaces the f levels of La, so the transitions from or to them are unreliable.", "The onsets share the error of HSE06's gap. In our tests on 80 compounds of Cu or Ag, HSE06 missed the measured gap by 0.35 eV on average, and was usually too narrow.", "Coordinates of k are in the reciprocal axes of the conventional cell.", "The remaining notes are on the crystal's structure and ground state.", "r²SCAN+rVV10 puts Cu's and Ag's filled d levels too high, so such a compound's gap is typically 0.6 to 1.1 eV too narrow, and can close.", "With spin–orbit coupling a gap in r²SCAN+rVV10 is usually too narrow, so it needn't be nearer the real one than the gap without."], "caution": "Some of these results are doubtful; see the notes after them.", "structure": {"cell": {"a": 8.471, "b": 4.33, "c": 9.652, "beta": 103.38}, "sites": [["Ag", "2e", 0.0807, 0.25, 0.0793], ["La", "2e", 0.1935, 0.25, 0.749], ["Mg", "2e", 0.6661, 0.25, 0.6583], ["Te", "2e", 0.0952, 0.25, 0.3721], ["Te", "2e", 0.5727, 0.25, 0.3503], ["Te", "2e", 0.726, 0.25, 0.9812]], "relaxed_in": "r²SCAN+rVV10", "starting_structure": "a calculated one from the Alexandria database"}, "values": {"refractive_index_at_long_wavelengths": 3.08, "electronic_permittivity": 9.52, "refractive_index_at_589_nm": 3.72, "refractive_index_at_589_nm_by_polarisation": {"along b": 3.65, "at 6° from c": 3.71, "nearly perpendicular to the bc plane": 3.81}, "birefringence_at_long_wavelengths": 0.11, "birefringence_at_589_nm": 0.163, "abbe_number": null, "onset_of_direct_absorption_at_1_per_μm_eV": 1.3, "onset_above_band_gap_eV": 0.19, "onset_of_direct_absorption_at_10_per_μm_eV": 2.37, "direct_absorption_at_589_nm_per_μm": 4.1, "efficiency_of_an_ideal_solar_cell_0.5_μm_thick_by_direct_absorption_percent": 22.5}, "ground_state": {"method": "r²SCAN+rVV10", "program": "dft", "energy_above_hull_meV_per_atom": 30, "magnetic_order": "none"}, "notes_on_the_results": {"notes": ["Every transition is moved up by 0.29 eV, which makes the least direct gap 1.23 eV, as in HSE06. The band gap in HSE06 is 1.11 eV, and without phonons nothing is absorbed between the two.", "The transition across r²SCAN+rVV10's least direct gap, at a point near k = (0, 0, 0.24), is weak: its Kane energy 2|p|²/m is 0.38 eV, as a mean over polarisations. The first transition at that point whose mean Kane energy is 1 eV or more lies 0.90 eV higher.", "Some polarisation reaches 1 per μm at 1.24 eV, and at 1.91 eV all of them do, a spread of 0.67 eV. The first polarisation lies along b and the last nearly perpendicular to the ab plane, 90° apart.", "Up to 8 eV, the mean ε₂, smoothed, has a peak of 14 at 4.6 eV.", "Light of 589 nm lies above the direct gap, so the index there is the real part of a complex one, which we haven't tested and which can change fast with the wavelength. The mean index rises by 0.4399 from 656 to 486 nm, for an Abbe number of 6.2, which doesn't count, since the crystal absorbs at or near those wavelengths.", "Sunlight (AM1.5G) offers 44.0 mA/cm² above the band gap of 1.11 eV, of which a film 500 nm thick on a mirror, with no reflection at its front, absorbs 30.3 by direct transitions. With only the radiative loss of a perfect absorber with that gap, a film's efficiency would be 22.5%.", "Spin–orbit coupling, which is left out, narrows the least direct gap by 0.15 eV, and may move the onsets by as much."]}, "run_times": {"this_property": ["HSE06 single point with band energies (12 atoms, 48 k-points, bands at 3 k-points): 42 s on 16 vCPUs (AMD EPYC).", "HSE06 single point (12 atoms, 48 k-points): 5.6 min on 16 vCPUs (AMD EPYC).", "r²SCAN+rVV10 single point with independent-particle optics, 2 runs (12 atoms, 100 k-points): 25 s (1 k-point for the optics, 44 empty bands) and 10 min (86 empty bands) on 16 vCPUs (AMD EPYC).", "Together these used 4.5 vCPU-hours."]}}